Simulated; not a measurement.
{"formula": "Mg3Sn2O7", "space_group": "Cmc2_1", "property": "surface energy and band edges", "of": {"face": "(2 0 1)", "terminations": ["half a plane of Mg, with half a plane of O at 0.23 Å, 2 O at 0.58 Å and Sn at 1.16 Å beneath it as cut", "Mg, with O at 0.56 Å, half a plane of O at 0.69 Å, half a plane of Mg at 0.93 Å and O at 1.48 Å beneath it as cut"]}, "method": {"name": "r²SCAN on a slab", "program": "dft"}, "notes": ["The cut isn't flat, but goes round some atoms.", "The slab's two sides differ, so its energy and stress are their means, and any pair of numbers is in the order of the terminations.", "The slab is bare and stoichiometric. A learned potential (PET-OMat) chose its cut.", "The values leave out spin–orbit coupling.", "The remaining notes are on the crystal's structure and ground state.", "The gap in r²SCAN is typically 20 to 30% too narrow, by our tests."], "caution": "Some of these results are doubtful; see the notes after them.", "structure": {"cell": {"a": 18.393, "b": 5.312, "c": 5.421}, "sites": [["Mg", "4a", 0, 0.2394, 0], ["Mg", "8b", 0.2002, 0.2651, 0.0958], ["Sn", "8b", 0.1054, 0.2523, 0.5374], ["O", "4a", 0, 0.1225, 0.625], ["O", "8b", 0.077, 0.411, 0.2026], ["O", "8b", 0.1371, 0.0691, 0.8491], ["O", "8b", 0.2075, 0.3806, 0.4626]], "relaxed_in": "r²SCAN", "starting_structure": "a calculated one from the Alexandria database", "slab": {"atoms": 120, "thickness_A": 23.3, "surface_cell": {"a": 5.31, "b": 11.0, "gamma": 104.0}}}, "values": {"mean_surface_energy_J_per_m2": null, "ionisation_energy_eV": null, "electron_affinity_eV": null}, "ground_state": {"method": "r²SCAN", "program": "dft", "energy_above_hull_meV_per_atom": 70, "magnetic_order": "none"}, "notes_on_the_results": {"notes": ["As cut, the slab has an electric field inside, from a polar cut or from charge that passes between its sides, and it wasn't relaxed. Another termination of this face needn't have one. Such a field tilts a slab's levels, and makes its energy depend on its thickness. So its figures are unreliable, and none is given as a value.", "The cut breaks 12.3 Mg–O (2.09 to 2.53 Å) and 10.6 Sn–O (2.04 to 2.11 Å) bonds per nm², besides 7.1 Mg–O (2.80 to 2.84 Å) contacts, for the two new faces together."], "on_the_method": {"known_error": "None applies, since it gives no value."}}, "run_times": {"this_property": ["The learned potential PET-OMat, first guess at the structure, which DFT may not use (24 atoms): 17 s on 4 vCPUs (AMD EPYC).", "The learned potential PET-OMat, screening and relaxations of candidate slabs, 4 runs (at most 128 atoms): from 1.7 min (1 face) to 9.2 min (14 faces) on 16 vCPUs, summing to 17 min.", "r²SCAN relaxation in a fixed cell (48 atoms, 12 k-points, cell with vacuum, 7 steps): 91 s on 4 vCPUs (Intel Xeon 6975P-C).", "r²SCAN single point, 4 runs: from 12 s (24 atoms, 48 k-points) to 2.5 min (24 atoms, 792 k-points) on 4 vCPUs, summing to 4.0 min.", "r²SCAN relaxation in a fixed cell, 5 runs (cell with vacuum): from 22 s (72 atoms, 12 k-points, 6 steps) to 76 s (96 atoms, 6 k-points, 8 steps) on 16 vCPUs, summing to 3.6 min.", "r²SCAN single point, 14 runs: from 9 s (72 atoms, 6 k-points, cell with vacuum) to 4.4 min (120 atoms, 55 k-points, cell with vacuum) on 16 vCPUs, summing to 16 min.", "r²SCAN single point, 3 runs: from 29 s (24 atoms, 80 k-points) to 39 s (48 atoms, 9 k-points, cell with vacuum) on 4 vCPUs (Intel Xeon), summing to 1.7 min.", "r²SCAN single point with band energies, 3 runs (cell with vacuum): from 64 s (72 atoms, 16 k-points, bands at 28 k-points) to 3.0 min (96 atoms, 12 k-points, bands at 22 k-points) on 16 vCPUs (Intel Xeon), summing to 6.0 min.", "r²SCAN single point with band energies (24 atoms, 36 k-points, bands at 1 k-point): 21 s on 4 vCPUs (Intel Xeon).", "HSE06 single point with band energies (24 atoms, 36 k-points, bands at 1 k-point): 40 s on 16 vCPUs (Intel Xeon).", "HSE06 single point with band energies (24 atoms, 36 k-points, bands at 1 k-point): 1.7 min on 16 vCPUs (Intel Xeon).", "HSE06 single point, 3 runs (cell with vacuum): from 93 s (48 atoms, 9 k-points) to 3.2 min (72 atoms, 6 k-points) on 16 vCPUs (Intel Xeon), summing to 7.1 min.", "Together these used 14 vCPU-hours.", "These runs were for 5 cuts of its faces together."]}}